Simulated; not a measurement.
{"formula": "NaLiTa2S4", "space_group": "P-3m1", "property": "refractive index and optical absorption", "method": {"name": "r²SCAN by independent particles, moved to HSE06's gap, without excitons, local fields, phonons or spin–orbit coupling", "program": "dft", "known_error": "In our tests on 54 crystals with direct gaps over 1.2 eV, it missed the refractive index measured below the gap by 3% on average, while Abbe numbers were about a quarter too high, and absorption near the edge was often only half the measured."}, "notes": ["The onsets share the error of HSE06's gap. In our tests on 150 semiconductors to which it gave 1 to 4 eV, HSE06 missed the measured gap by 0.3 eV on average, and was up to about 1 eV too narrow in ionic ones.", "Coordinates of k are in the reciprocal axes of the conventional cell."], "caution": "Some of these results are doubtful; see the notes after them.", "values": {"refractive_index_at_long_wavelengths": 3.16, "electronic_permittivity": 10.1, "refractive_index_at_589_nm": 4.44, "refractive_index_at_589_nm_by_polarisation": {"across c": 5.19, "along c": 2.94}, "birefringence_at_long_wavelengths": 0.719, "birefringence_at_589_nm": 2.252, "abbe_number": null, "onset_of_direct_absorption_at_1_per_μm_eV": 2.05, "onset_above_band_gap_eV": 0.99, "onset_of_direct_absorption_at_10_per_μm_eV": 2.14, "direct_absorption_at_589_nm_per_μm": 4.1, "efficiency_of_an_ideal_solar_cell_0.5_μm_thick_by_direct_absorption_percent": 9.2}, "structure": {"cell": {"a": 3.37, "c": 13.55}, "sites": [["Na", "1a", 0, 0, 0], ["Li", "1b", 0, 0, 0.5], ["Ta", "2c", 0, 0, 0.2626], ["S", "2d", "1/3", "2/3", 0.1474], ["S", "2d", "1/3", "2/3", 0.378]], "relaxed_in": "r²SCAN", "starting_structure": "a calculated one from the Open Quantum Materials Database"}, "ground_state": {"method": "r²SCAN", "program": "dft", "energy_above_hull_meV_per_atom": 1, "magnetic_order": "none"}, "notes_on_the_results": {"notes": ["Every transition is moved up by 0.35 eV, which makes the least direct gap 2.03 eV, as in HSE06. The band gap in HSE06 is 1.07 eV, and without phonons nothing is absorbed between the two.", "The transition across r²SCAN's least direct gap, at a point near k = (0, 0.13, 0.03), is weak: its Kane energy 2|p|²/m is 0.07 eV, as a mean over polarisations (0.10 across c and 0.02 along c). The first transition at that point whose mean Kane energy is 1 eV or more lies 0.64 eV higher.", "Some polarisation reaches 1 per μm at 2.04 eV, and at 2.37 eV all of them do, a spread of 0.33 eV. By axis, it is first reached at 2.04 eV across c and 2.37 eV along c.", "Up to 9 eV, the mean ε₂, smoothed by 0.1 eV, has peaks of 14 at 2.6 eV, 10 at 5.8 eV and 10 at 6.5 eV.", "Light of 589 nm lies above the direct gap, so the index there is the real part of a complex one, which we haven't tested and which can change fast with the wavelength. The mean index doesn't rise from 656 nm to 486, where it is 3.79 and 3.77, so it has no Abbe number.", "The mean indices, the absorption, its onsets and the efficiency are from n and k averaged over the three principal polarisations, whose permittivities are the eigenvalues of the complex tensor. The electronic permittivity is the mean of those eigenvalues in the static limit, and so needn't be the mean index squared. At 589 nm the three polarisations have indices of 2.94, 5.19 and 5.19, and coefficients 4πk/λ of 0.30, 6.1 and 6.1 per μm. Where the polarisations differ much, a real film or powder can be far from their mean, depending on its grains' size and orientation.", "Sunlight (AM1.5G) offers 45.0 mA/cm² above the band gap of 1.07 eV, of which a film 500 nm thick on a mirror, with no reflection at its front, absorbs 13.5 by direct transitions. With only the radiative loss of a perfect absorber with that gap, a film's efficiency would be 9.2%. With so indirect a gap a real film also absorbs with a phonon's help, as silicon does, and could be far more efficient.", "Spin–orbit coupling, which is left out, narrows the least direct gap by 0.15 eV, and may move the onsets by as much.", "The remaining notes are on the crystal's structure and ground state.", "At its size, the gap in r²SCAN is typically 20 to 40% too narrow, by our tests, and can be under half the real one."]}, "run_times": {"this_property": ["HSE06 single point with band energies (8 atoms, 144 k-points, bands at 6 k-points): 22 s on 16 vCPUs (Intel Xeon).", "HSE06 single point (8 atoms, 144 k-points): 14 s on 16 vCPUs (Intel Xeon).", "r²SCAN single point with independent-particle optics (8 atoms, 324 k-points, 69 bands, k·p interpolation between the k-points): 20 s on 4 vCPUs (AMD EPYC).", "r²SCAN single point with independent-particle optics (8 atoms, 324 k-points, 1 k-point for the optics, 23 empty bands): 7 s on 4 vCPUs (AMD EPYC).", "Together these used 11 vCPU-minutes."]}}